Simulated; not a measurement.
{"formula": "Ba2NiCuZn6", "space_group": "Fm-3m", "property": "optical response and colour of a metal", "method": {"name": "r²SCAN", "program": "dft", "known_error": "In our tests on 21 metals, its reflectance near 633 nm missed the measured one by 4 percentage points in the median, but by 19 to 28 in copper, TiN and AuAl₂, and in an earlier test by 38 in VN."}, "notes": ["The spectrum is that of independent particles, without local fields or spin–orbit coupling. The free electrons' damping isn't calculated, but taken as 0.1 eV. The transitions between bands are smeared by 0.1 eV, and their lifetimes, which would smooth peaks and dips, are left out.", "A reflectance is a flat surface's at normal incidence, and the colour is that of its mirror reflection in daylight. They and ε are means over polarisations. The film is free-standing and has that mean ε, and the sunlight is AM1.5G. The sphere is far smaller than the wavelength, and a value for a range is a mean over photon energy.", "The lowest plasmon is taken as the first energy at which ε₁ rises through zero with an ε₂ under 2, or under 5 if that zero is sharp. The strongest peak of energy loss can lie far higher. Over 8 eV ε₁ often grazes zero, so the plasmon can be many eV wide, and another zero could have counted. Its energy hasn't been tested against measurement."], "structure": {"cell": {"a": 9.504}, "sites": [["Ba", "8c", 0.25, 0.25, 0.25], ["Ni", "4a", 0, 0, 0], ["Cu", "4b", 0.5, 0.5, 0.5], ["Zn", "24e", 0.2464, 0, 0]], "relaxed_in": "r²SCAN", "starting_structure": "a calculated one from the Alexandria database"}, "values": {"unscreened_plasma_energy_of_free_electrons_eV": 3.82, "lowest_plasmon_eV": 10.73, "interband_onset_eV": null, "reflectance_percent": {"450 nm": 59, "550 nm": 61, "633 nm": 54, "650 nm": 53}, "permittivity_at_633_nm": {"ε1": 10, "ε2": 26}, "interband_ε2": {"0.5 eV": 8.7, "0.75 eV": 27, "1 eV": 10, "1.25 eV": 8.9, "1.5 eV": 11, "2 eV": 27, "3 eV": 11, "5 eV": 5.7}, "colour_CIELAB": {"L*": 81, "a*": -5, "b*": 0, "C*": 5}, "sunlight_absorbed_by_an_opaque_piece_percent": 47, "daylight_through_a_10_nm_film_percent": 16, "absorption_of_a_small_sphere_in_water_um2_per_um3": {"400 to 700 nm": 14, "700 to 1350 nm": 6.3}, "mean_interband_ε2_from_800_to_2500_nm": 13}, "ground_state": {"method": "r²SCAN", "program": "dft", "energy_above_hull_meV_per_atom": 76, "magnetic_order": "none"}, "notes_on_the_results": {"notes": ["The mean ε₁ first rises through zero at 1.09 eV, but with an ε₂ of 9.5 that is too damped to count as a plasmon. The lowest zero that is sharp, or has little loss, is the plasmon at 10.73 eV.", "Up to 8 eV, the mean ε₂ of the transitions between bands has local peaks of 28 at 0.8 eV, 30 at 2.2 eV and 2.4 at 7.5 eV. It is already over 1 at 0.3 eV, the lowest energy that is looked at, so no onset is given. A clear window, in which it stays under 1 just above the plasmon, is looked for only where the plasmon lies under 5 eV.", "Between 0.5 and 5 eV, a small sphere of it in water absorbs with its most prominent peak at 1.07 eV, where its cross-section for each volume is 11 μm² per μm³ and ε is −0.98 + 9.7i. By 5 eV that cross-section has risen further, to 95. The sphere's plasmon needs ε₁ near −3.5 and a small ε₂."]}, "run_times": {"this_property": ["r²SCAN single point with independent-particle optics (10 atoms, 7×7×7 k-mesh, 143 bands, k·p interpolation between the k-points): 59 s on 4 vCPUs (AMD EPYC)."]}}